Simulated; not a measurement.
{"title": "A matched pair for the selective deposition of Mo: MoO₂Cl₂, with butanal as the inhibitor, on W(110) and on HfO₂", "precursor": "MoO₂Cl₂ [dichlorodioxomolybdenum]", "inhibitor": "butanal", "co-reactant": "H₂ [hydrogen]", "series": ["Selective deposition: MoO₂Cl₂ [dichlorodioxomolybdenum], after butanal, on two surfaces. The first is each member in turn, and the second is amorphous HfO₂ with 6.7 OH per nm²", "Selective deposition: MoO₂Cl₂ [dichlorodioxomolybdenum], after each inhibitor, on two surfaces. The first is bare W(110), and the second is amorphous HfO₂ with 6.7 OH per nm²"], "method": "Plane-wave PAW DFT, on periodic slabs. Learned potentials quenched any glass and proposed the poses and paths, and r²SCAN+rVV10 refined the lowest, so it gives the structures, bond lengths and charges. The other functionals' energies are single points on those structures, with hybrids only where the slab has a gap. A lower pose or path may exist, and only a few sorts of first reaction were searched. On a layer those were up to three sorts at what is left of the surface, and one attack on the inhibitor.", "known_errors": "Such calculations failed our test of whether they predict a measured selectivity. A kinetic rule, which we fixed beforehand, turned their energies into a call of growth on one surface, on the other, or with no selectivity. It was right for 22 of 50 published cases (44%), where always saying “no selectivity” is right for 25. Of the 25 selective cases it got 6 and had 3 backwards, and it called 9 of the other 25 selective. Where all the functionals agreed it was right for 19 of 38. On 24 further cases it got 11, as does that same guess. This tests the slabs, the energies and that rule together, and says nothing of any one energy's accuracy. The simpler comparisons of rates that are given here weren't tested themselves, and neither they nor the methods' agreement should be read as a forecast of whether or where a film grows. Each surface is one small, ideal patch, which is taken to stay as it is. A rate is that of the most reactive site that was found, however scarce, so a face with few such sites can seem as reactive as one with many. Steps, grain boundaries, dirt, later reactions, the precursor's decomposition in the gas and the growth of nuclei are left out, so a ratio of first steps' rates isn't a film's selectivity. This method's transition states missed our check against measurements: r²SCAN+rVV10 put 18 of 19, mostly of small molecules on silicon and metals, lower against the gas than experiments do, and was off by 0.38 eV on average (76% of their mean size, or 3.7 decades in a rate at 250 °C), and rev-vdW-DF2 by 0.30 eV (59%). A second check judged r²SCAN+rVV10's mean errors by pass marks that we fixed beforehand. Its measurements are mostly of small molecules, and its desorptions mostly of weakly bound ones, near 200 K. The 55 free-energy barriers to desorption from metals were 22% off, mostly too high, which passes, but is no better than guessing one value for all (rev-vdW-DF2 was 30% off, mostly too low, and misses). Without Au and Ag r²SCAN+rVV10's error is 32%, which would miss. The 31 on bare oxides and graphite were 18% off, which passes (rev-vdW-DF2 was 29% off, and misses). The 20 prefactors of desorption were 1.5 decades off, mostly too high, which only just passes, but is no better than guessing one value for all. The 16 free-energy barriers to a first reaction on metals were 26% off, mostly too low, which misses (rev-vdW-DF2 was 26% off, mostly too low, and misses). The 14 free-energy barriers to a layer's decomposition on metals were 51% off, mostly too high, which misses, and is no better than guessing one value for all (rev-vdW-DF2 was 50% off, and misses). The worst was four times too high, in a perfect layer that left its fragments no free site, and 3 more layers gave no value. The 10 chances that a precursor reacts at a collision were 4.2 decades off, too high in 8, which misses, and is no better than guessing one value for all (rev-vdW-DF2 was 4.0 decades off, too high in 8, and misses). About half of those references are our estimates from the dose that saturates a face, whereas the calculation is for its best site. The 12 chances that H₂ or CH₄ reacts at a collision with a metal were 1.6 decades off, too high in 12, which passes (rev-vdW-DF2 was 1.0 decades off, too high in 10, and passes). The 43 full layers' densities were 27% off, which misses. On metals the outcome was right for 42 of 43 molecules that react on heating, and 18 of 27 that leave whole, which misses. Another 5 of its slowest cases hadn't ended. No rate was checked for a precursor of Mo, Ru or Hf, on a native oxide, or for any precursor on a layer.", "definitions": "Energies are electronic ones, in eV, with no zero-point term. A binding energy, a top and a reaction energy count from the surface and the molecule apart, and are negative where they lie lower. A reaction's top is its highest saddle, or what stands in for one, and its products may lie higher still. Its barrier is that top above the whole molecule's bound state, as it's given. No barrier was searched between that state and the gas or a path's start, so the desorption barrier is taken as the binding's size. A reaction's values are those of the site where its path was followed, and its product may lie lower at another. A table of the fastest reaction's rates takes each method's own fastest at each temperature. But on a layer each reaction's way in from the gas was followed too, and gives the top where it's the harder step. A layer's loss counts from the intact layer, with any co-reactant apart. It's that of one of the better-held molecules, so a weaker one may go sooner, and the last ones later. A method that has no value for it is given r²SCAN+rVV10's in the fates. Those and the uptakes are a freshly dosed layer's, before any co-reactant. A star marks what is bound to the surface, and ·H a molecule or ligand that has taken up a hydrogen.", "rates": {"about": "Rates are by transition-state theory, from each named method's energies on r²SCAN+rVV10's structures, with a value for each temperature. The spread is the range of the methods' logarithms. rev-vdW-DF2 and optB88-vdW are close kin, so their agreement shows little. Gases are ideal, with their translation, rigid rotation, symmetry number and spin. Calculated vibrations are r²SCAN+rVV10's harmonic ones, of the whole molecule and of the surface's light atoms that it engages. A small imaginary one counts as real, and any under 50 cm⁻¹ is raised to that. Vibrations from the clean face are r²SCAN+rVV10's harmonic ones for the same sort of state without the inhibitor, so they leave out any entropy that crowding takes. Estimated vibrations come from a rule of ours, which turns a gas's rigid motions into soft vibrations and is fitted to calculated ones, so their prefactors are only typical ones. On 919 calculated states, most of them outside that fit, it misses the free energy's thermal part by 12% on average (about 13-fold in a rate at 280 °C), and by far more with bulky ligands, so it's shifted to match a like calculated state where there is one. Every site is taken to cover 0.2 nm², to match the calculated one, to ignore its neighbours and to trap each molecule that strikes it while it's empty. Desorption follows from that by detailed balance. “At once” marks a constant over kT/h, about 10¹³ s⁻¹, where this theory fails and no spread is given. A reaction's rate is how fast an unreacted site is converted for good, if that were its only reaction. A product can fall back until its by-product leaves, or until a further step uses it up, which is assumed to take a second. Only the time that a site spends unreacted is counted, so a rate can exceed that step's. A reaction with no barrier, whose product lies below the bound molecule, is taken straight from the gas, with no wait as that molecule, so its rate is an upper limit. A layer's group that leaves as a molecule counts as lost only once it's in the gas. An H atom that splits off an arriving molecule on a metal is assumed not to return. The rate includes the wait for a molecule, so it can't exceed the collisions, and methods that all reach that limit may still differ on the barrier. Tunnelling, other conformers and a weakly bound molecule's free gliding are left out, so the spread isn't the whole error. These are single steps on an ideal face, and not rates of growth.", "celsius": [250, 400, 550], "pressures_Pa": {"precursor": 10, "inhibitor": 100, "co-reactant": 100}}, "surfaces": {"W(110)": {"is": "bare W(110)", "work_function_eV": {"r²SCAN+rVV10": 4.99}}, "HfO₂": {"is": "amorphous HfO₂ with 6.7 OH per nm²", "note": "This is one patch of 1.2 nm² of one glass, whose sites differ from each other and from other patches'.", "slab's_band_edges_from_the_vacuum_eV": {"r²SCAN+rVV10": {"highest_filled": -5.69, "lowest_empty": -1.4}, "HSE06-D3(BJ)": {"highest_filled": -6.39, "lowest_empty": -1.07}}}}, "precursor_on_the_clean_surfaces": {"W(110)": {"cell": "1.13 nm², 64 atoms before the gas, 3×3 k-points and 540 eV", "doubts": ["Some of these results are doubtful; see the notes after them."], "whole_molecule": {"held_by": "3 bonds between its Mo and the face's W, 2 bonds between its O and the face's W and 4 bonds between its Cl and the face's W", "shortest_distances_Å": {"its Mo to the face's W": 2.45, "its O to the face's W": 1.96, "its Cl to the face's W": 2.56}, "its_most_stretched_bond": "Mo–Cl, by 20%", "bader_charge_of_the_bound_molecule_e": -2.01, "binding_energy_eV": {"r²SCAN+rVV10": -5.16, "rev-vdW-DF2": -4.6, "optB88-vdW": -4.55, "spread": "0.61 eV (12%)"}, "vibrations": "calculated", "desorption": {"log10_prefactor_per_second_at_400_C": 17.7, "log10_rate_constant_per_second": {"r²SCAN+rVV10": [-30.8, -20.0, -13.1], "rev-vdW-DF2": [-25.4, -15.7, -9.7], "optB88-vdW": [-24.9, -15.4, -9.3], "spread": [5.9, 4.6, 3.8]}}}, "fastest_reaction_by_r²SCAN+rVV10_at_400_C": {"equation": "MoO₂Cl₂ → MoO₂Cl* + Cl*", "doubts": ["Some of these results are doubtful; see the notes after them."], "sort": "scission of its Mo–Cl bond", "bader_charge_of_the_gas's_atoms_at_its_end_e": -1.77, "reaction_energy_eV": {"r²SCAN+rVV10": -5.53, "rev-vdW-DF2": -4.95, "optB88-vdW": -4.9, "spread": "0.63 eV (11%)"}, "vibrations": "calculated", "notes_on_the_results": {"doubts": ["No barrier was found on the path to its product, so its rate is an upper limit.", "Its reaction energy is that of a lower form of the product, to which no way was calculated."]}}, "log10_rate_of_the_fastest_reaction_per_site_per_second": {"r²SCAN+rVV10": [4.2, 4.2, 4.1], "rev-vdW-DF2": [4.2, 4.2, 4.1], "optB88-vdW": [4.2, 4.2, 4.1], "spread": [0.0, 0.0, 0.0]}, "other_reactions": [{"doubts": ["Some of these results are doubtful; see the notes after them."], "r²SCAN+rVV10": {"reaction_energy_eV": -6.31}, "notes_on_the_results": {"doubts": ["Another proposed path, which might be lower, came to nothing in DFT.", "One of its bonds parts where no saddle was located, so its saddle is that of another stage.", "Bonds other than its own changed too, and the energies include that.", "Its reaction energy is that of a lower form of the product, to which no way was calculated."]}}], "notes_on_the_results": {"doubts": ["The bound molecule has a bond far longer than in the gas (Mo–Cl, by 20%), so it's only loosely called whole."]}}, "HfO₂": {"cell": "1.19 nm², 105 atoms before the gas, 1×1 k-points and 540 eV", "doubts": ["Some of these results are doubtful; see the notes after them."], "whole_molecule": {"held_by": "2 bonds between its Mo and the face's O, 1 bond between its O and the face's Hf, 1 hydrogen bond between its Cl and the face's H and 1 hydrogen bond between its O and the face's H", "shortest_distances_Å": {"its Mo to the face's O": 2.07, "its O to the face's Hf": 2.21, "its Cl to the face's H": 2.14}, "its_most_stretched_bond": "Mo–Cl, by 9%", "bader_charge_of_the_bound_molecule_e": -0.22, "binding_energy_eV": {"r²SCAN+rVV10": -1.92, "rev-vdW-DF2": -1.5, "optB88-vdW": -1.7, "HSE06-D3(BJ)": -1.88, "ωB97M-V": -1.86, "spread": "0.42 eV (22%)"}, "vibrations": "calculated", "desorption": {"log10_prefactor_per_second_at_400_C": 18.1, "log10_rate_constant_per_second": {"r²SCAN+rVV10": [0.8, 4.7, 7.1], "rev-vdW-DF2": [4.8, 7.8, 9.7], "optB88-vdW": [3.0, 6.4, 8.5], "HSE06-D3(BJ)": [1.3, 5.0, 7.4], "ωB97M-V": [1.4, 5.1, 7.5], "spread": [4.0, 3.1, 2.6]}}}, "fastest_reaction_by_r²SCAN+rVV10_at_400_C": {"equation": "O–H* + MoO₂Cl₂ → O–MoO₂Cl* + HCl", "doubts": ["Some of these results are doubtful; see the notes after them."], "sort": "exchange of its Cl with the face's O–H", "lengths_at_its_top_Å": {"O–H, parting": 1.37, "H–Cl, forming": 1.44, "Mo–O, forming": 1.89}, "barrier_eV": {"r²SCAN+rVV10": 0.59, "rev-vdW-DF2": 0.48, "optB88-vdW": 0.54, "HSE06-D3(BJ)": 0.46, "ωB97M-V": 0.71, "spread": "0.25 eV (42%)"}, "reaction_energy_with_the_by_product_in_the_gas_eV": {"r²SCAN+rVV10": -1.02, "rev-vdW-DF2": -0.77, "optB88-vdW": -0.89, "HSE06-D3(BJ)": -1.1, "ωB97M-V": -1.01, "spread": "0.33 eV (32%)"}, "the_same_with_the_product_settled_to_a_lower_form_which_the_rates_do_not_use_eV": {"r²SCAN+rVV10": -1.22, "rev-vdW-DF2": -0.93, "optB88-vdW": -1.05, "HSE06-D3(BJ)": -1.31, "ωB97M-V": -1.21, "spread": "0.38 eV (31%)"}, "desorption_barrier_of_the_by_product_eV": {"r²SCAN+rVV10": 0.36, "rev-vdW-DF2": 0.33, "optB88-vdW": 0.36, "HSE06-D3(BJ)": 0.38, "ωB97M-V": 0.28, "spread": "0.10 eV (28%)"}, "vibrations": "calculated", "log10_prefactor_per_second_at_400_C": 12.4, "notes_on_the_results": {"doubts": ["An approximate top stands in for its transition state, so its rate is rough.", "Its top is a saddle that a separate search of ours found, and wasn't converged again here."]}}, "log10_rate_of_the_fastest_reaction_per_site_per_second": {"r²SCAN+rVV10": [4.2, 4.2, 4.1], "rev-vdW-DF2": [4.2, 4.2, 4.0], "optB88-vdW": [4.2, 4.2, 4.1], "HSE06-D3(BJ)": [4.2, 4.2, 4.1], "ωB97M-V": [4.2, 4.2, 4.1], "spread": [0.0, 0.0, 0.1]}, "other_reactions": [{"equation": "MoO₂Cl₂ → MoO₂Cl* + Cl*", "doubts": ["Some of these results are doubtful; see the notes after them."], "r²SCAN+rVV10": {"reaction_energy_eV": -1.87}, "notes_on_the_results": {"doubts": ["At 400 °C its product mostly falls back.", "One of its bonds parts where no saddle was located, so its saddle is that of another stage.", "Its saddle is very loose, or another motion's."]}}, {"equation": "O–H* + MoO₂Cl₂ → O–MoOCl₂(OH)*", "doubts": ["Some of these results are doubtful; see the notes after them."], "r²SCAN+rVV10": {"reaction_energy_eV": -1.96}, "notes_on_the_results": {"doubts": ["At 400 °C its product mostly falls back.", "Its reaction energy is that of a lower form of the product, to which no way was calculated."]}}], "notes_on_the_results": {"doubts": ["D3's coefficients for Mo switch near these structures, by a step of about 0.09 eV for each such atom, so HSE06-D3(BJ)'s values are less sure."]}}}, "inhibitor_on_the_clean_surfaces": {"W(110)": {"cell": "1.13 nm², 64 atoms before the gas, 3×3 k-points and 540 eV", "whole_molecule": {"held_by": "2 bonds between its O and the face's W and 4 bonds between its C and the face's W", "shortest_distances_Å": {"its O to the face's W": 2.07, "its C to the face's W": 2.24}, "its_most_stretched_bond": "C–O, by 20%", "bader_charge_of_the_bound_molecule_e": -1.05, "binding_energy_eV": {"r²SCAN+rVV10": -2.76, "rev-vdW-DF2": -2.35, "optB88-vdW": -2.26, "spread": "0.50 eV (18%)"}, "vibrations": "calculated", "desorption": {"log10_prefactor_per_second_at_400_C": 18.5, "log10_rate_constant_per_second": {"r²SCAN+rVV10": [-7.7, -1.8, 1.9], "rev-vdW-DF2": [-3.8, 1.2, 4.3], "optB88-vdW": [-2.9, 1.9, 4.9], "spread": [4.8, 3.7, 3.0]}}}, "fastest_reaction_by_r²SCAN+rVV10_at_400_C": {"equation": "butanal → C₄H₇O* + H*, by C–H scission", "doubts": ["Some of these results are doubtful; see the notes after them."], "sort": "scission of one of its C–H bonds", "lengths_at_its_top_Å": {"C–H, parting": 1.56}, "bader_charge_of_the_gas's_atoms_at_its_end_e": -1.64, "barrier_eV": {"r²SCAN+rVV10": 0.34, "rev-vdW-DF2": 0.33, "optB88-vdW": 0.36, "spread": "0.03 eV (9%)"}, "top_eV": {"r²SCAN+rVV10": -2.42, "rev-vdW-DF2": -2.02, "optB88-vdW": -1.9, "spread": "0.52 eV (21%)"}, "reaction_energy_eV": {"r²SCAN+rVV10": -3.08, "rev-vdW-DF2": -2.65, "optB88-vdW": -2.55, "spread": "0.53 eV (17%)"}, "vibrations": "calculated", "log10_prefactor_per_second_at_400_C": 13.3, "notes_on_the_results": {"doubts": ["By r²SCAN+rVV10 at 400 °C its H could return within a second, so its rate holds only if that H is carried off.", "Its reaction energy is that of a lower form of the product, to which no way was calculated."]}}, "log10_rate_of_the_fastest_reaction_per_site_per_second": {"r²SCAN+rVV10": [5.4, 5.4, 5.3], "rev-vdW-DF2": [5.4, 5.4, 5.3], "optB88-vdW": [5.4, 5.4, 5.3], "spread": [0.0, 0.0, 0.0]}}, "HfO₂": {"cell": "1.19 nm², 105 atoms before the gas, 1×1 k-points and 540 eV", "whole_molecule": {"held_by": "1 bond between its O and the face's Hf", "shortest_distances_Å": {"its O to the face's Hf": 2.38}, "bader_charge_of_the_bound_molecule_e": 0.0, "binding_energy_eV": {"r²SCAN+rVV10": -1.22, "rev-vdW-DF2": -1.01, "optB88-vdW": -1.24, "HSE06-D3(BJ)": -1.23, "ωB97M-V": -1.28, "spread": "0.27 eV (22%)"}, "vibrations": "calculated", "desorption": {"log10_prefactor_per_second_at_400_C": 17.5, "log10_rate_constant_per_second": {"r²SCAN+rVV10": [7.1, 9.4, 10.9], "rev-vdW-DF2": [9.1, 11.0, 12.2], "optB88-vdW": [7.0, 9.3, 10.8], "HSE06-D3(BJ)": [7.0, 9.4, 10.9], "ωB97M-V": [6.5, 9.0, 10.5], "spread": [2.6, 2.0, 1.7]}}}, "fastest_reaction_by_r²SCAN+rVV10_at_400_C": {"equation": "butanal → C₄H₇O* + H*, as an enolate", "doubts": ["Some of these results are doubtful; see the notes after them."], "sort": "loss of a proton from the carbon next to its C=O", "lengths_at_its_top_Å": {"C–H, parting": 1.37, "H–O, forming": 1.28, "O–Hf, forming": 2.19}, "bader_charge_of_the_gas's_atoms_at_its_end_e": -0.1, "barrier_eV": {"r²SCAN+rVV10": 0.86, "rev-vdW-DF2": 0.85, "optB88-vdW": 0.95, "HSE06-D3(BJ)": 0.96, "ωB97M-V": 1.2, "spread": "0.35 eV (41%)"}, "top_eV": {"r²SCAN+rVV10": -0.36, "rev-vdW-DF2": -0.16, "optB88-vdW": -0.28, "HSE06-D3(BJ)": -0.27, "ωB97M-V": -0.08, "spread": "0.28 eV (78%)"}, "reaction_energy_eV": {"r²SCAN+rVV10": -0.99, "rev-vdW-DF2": -0.76, "optB88-vdW": -0.91, "HSE06-D3(BJ)": -1.02, "ωB97M-V": -0.86, "spread": "0.26 eV (26%)"}, "vibrations": "calculated", "log10_prefactor_per_second_at_400_C": 12.6, "notes_on_the_results": {"doubts": ["By r²SCAN+rVV10 at 400 °C its product mostly falls back, so its rate rests on the assumed further step, and would be higher if that is quicker.", "Its reaction energy is that of a lower form of the product, to which no way was calculated."]}}, "log10_rate_of_the_fastest_reaction_per_site_per_second": {"rev-vdW-DF2": [-5.7, -7.2, -8.1], "optB88-vdW": [-4.3, -6.1, -7.2], "HSE06-D3(BJ)": [-3.2, -5.3, -6.6], "ωB97M-V": [-4.6, -6.3, -7.4]}, "other_reactions": [{"equation": "butanal → butanal*, bound by its C and its O", "r²SCAN+rVV10": {"top_eV": -0.85, "reaction_energy_eV": -0.92}, "notes_on_the_results": {"doubts": ["At 400 °C its product mostly falls back."]}}, {"equation": "O–H* + butanal → O–(butanal·H)*", "r²SCAN+rVV10": {"reaction_energy_eV": -0.75}, "notes_on_the_results": {"doubts": ["At 400 °C its product mostly falls back.", "A neighbouring proton served, and at the path's end its group hasn't got the reacting group's own in return."]}}]}}, "inhibitor_layers": {"W(110)": {"form": "a layer of C₄H₇O from butanal, held by O–W and C–W bonds (butanal → C₄H₇O* + ½ H₂)", "height_Å": 5.2, "bonds_to_the_face": {"C–W": {"mean_Å": 2.38}, "O–W": {"for_each_molecule": 1.5, "mean_Å": 2.09}}, "share_of_the_face_hidden_from_above": 0.92, "widest_opening_from_above_Å": 1.2, "widest_opening_with_one_missing_Å": 2.7, "energy_of_adding_the_first_eV": {"r²SCAN+rVV10": -2.32, "rev-vdW-DF2": -2.05, "optB88-vdW": -1.98, "spread": "0.34 eV (15%)"}, "loss_by_H₂": {"equation": "C₄H₇O* + H₂ → butanal + H*", "doubts": ["Some of these results are doubtful; see the notes after them."], "top_eV": {"r²SCAN+rVV10": 1.06, "rev-vdW-DF2": 1.09, "optB88-vdW": 1.08, "spread": "0.03 eV (3%)"}, "reaction_energy_with_the_by_product_in_the_gas_eV": {"r²SCAN+rVV10": 1.38, "rev-vdW-DF2": 1.34, "optB88-vdW": 1.43, "spread": "0.09 eV (7%)"}, "the_same_with_the_product_settled_to_a_lower_form_which_the_rates_do_not_use_eV": {"r²SCAN+rVV10": 1.15, "rev-vdW-DF2": 1.12, "optB88-vdW": 1.2, "spread": "0.08 eV (7%)"}, "vibrations": "calculated", "log10_rate_per_molecule_per_second": {"r²SCAN+rVV10": [-7.3, -4.6, -3.0], "rev-vdW-DF2": [-7.4, -4.8, -3.1], "optB88-vdW": [-7.3, -4.8, -3.1], "spread": [0.1, 0.2, 0.1]}, "notes_on_the_results": {"doubts": ["Its saddle is very loose, or another motion's.", "The layer is crowded, in that its weakest molecule gains 0.4 eV less than a lone one in r²SCAN+rVV10. Any one molecule's loss can relieve that, so a fast loss may only thin the layer."]}}}, "HfO₂": {"no_layer": "No layer was built, since by r²SCAN+rVV10 the whole molecule leaves within a second even at 100 °C, and no reaction that was found would leave a lasting product within an hour at 1 kPa and up to 400 °C."}}, "precursor_on_a_full_layer": {"W(110)": {"cell": "1.48 nm², with 156 atoms in the slab and its layer, 2×2 k-points and a cutoff of 540 eV", "whole_molecule": {"held_by": "bonding of its O to the face's W and bonding of its Mo to an inhibitor's O", "shortest_distances_Å": {"its Mo to an inhibitor's O": 2.12, "its O to the face's W": 1.91}, "height_of_its_Mo_above_the_undisturbed_layer's_highest_heavy_atom_Å": -1.0, "bader_charge_of_the_bound_molecule_e": -0.72, "binding_energy_eV": {"r²SCAN+rVV10": -1.62, "rev-vdW-DF2": -1.1, "optB88-vdW": -1.35, "spread": "0.52 eV (32%)"}, "vibrations": "estimated", "desorption": {"log10_prefactor_per_second_at_400_C": 18.0, "log10_rate_constant_per_second": {"r²SCAN+rVV10": [3.6, 8.8], "rev-vdW-DF2": [8.6, 10.7, 12.0], "optB88-vdW": [6.1, 8.8, 10.5]}}}, "fastest_reaction_by_r²SCAN+rVV10_at_400_C": {"equation": "MoO₂Cl₂ → MoOCl₂* + O*", "doubts": ["Some of these results are doubtful; see the notes after them."], "sort": "scission of its Mo–O bond", "lengths_at_its_top_Å": {"Mo–O, parting": 2.57}, "barrier_eV": "Its top lies below the bound state that is given.", "top_eV": {"r²SCAN+rVV10": -2.08, "rev-vdW-DF2": -1.29, "optB88-vdW": -1.54, "spread": "0.79 eV (38%)"}, "reaction_energy_eV": {"r²SCAN+rVV10": -2.19, "rev-vdW-DF2": -1.74, "optB88-vdW": -1.94, "spread": "0.45 eV (21%)"}, "vibrations": "estimated", "notes_on_the_results": {"doubts": ["By r²SCAN+rVV10 at 400 °C its product mostly falls back, so its rate rests on the assumed further step, and would be higher if that is quicker.", "The search moved inhibitors by up to 1.7 Å across the face, and the energies include that. No barrier to those moves was calculated, so the layer may block more than this shows."]}}, "log10_rate_of_the_fastest_reaction_per_site_per_second": {"r²SCAN+rVV10": [4.2, 1.6, -1.2], "rev-vdW-DF2": [1.8, -1.7, -4.0], "optB88-vdW": [3.6, -0.3, -2.8], "spread": [2.4, 3.3, 2.8]}, "other_reactions": [{"equation": "MoO₂Cl₂ → MoO₂Cl* + Cl*", "r²SCAN+rVV10": {"top_eV": -0.66, "reaction_energy_eV": -1.39}, "notes_on_the_results": {"doubts": ["At 400 °C its product mostly falls back."]}}, {"equation": "[C₄H₇O]* + MoO₂Cl₂ → Cl* + [C₄H₇O]MoO₂Cl*, where the inhibitor's group is in square brackets", "r²SCAN+rVV10": {"top_eV": -0.64, "reaction_energy_eV": -1.55}, "notes_on_the_results": {"doubts": ["At 400 °C its product mostly falls back.", "Its own way in had a hump, which isn't counted, since in the learned potential another pose gets to the face more easily. No path between the two was searched."]}}]}}, "precursor_on_a_layer_with_one_molecule_missing": {"W(110)": {"cell": "1.48 nm², with 144 atoms in the slab and its layer, 2×2 k-points and a cutoff of 540 eV", "not_searched": ["No further reaction was searched, since in the learned potential the precursor reacts freely with the face itself."], "whole_molecule": {"held_by": "bonding of its O to the face's W, bonding of its Mo to an inhibitor's O, bonding of its Mo to the face's W and bonding of its Cl to the face's W", "shortest_distances_Å": {"its Mo to an inhibitor's O": 2.06, "its O to the face's W": 1.96}, "height_of_its_Mo_above_the_undisturbed_layer's_highest_heavy_atom_Å": -2.3, "bader_charge_of_the_bound_molecule_e": -1.42, "binding_energy_eV": {"r²SCAN+rVV10": -4.26, "rev-vdW-DF2": -3.67, "optB88-vdW": -3.75, "spread": "0.59 eV (14%)"}, "vibrations": "estimated", "desorption": {"log10_prefactor_per_second_at_400_C": 18.0, "log10_rate_constant_per_second": {"r²SCAN+rVV10": [-21.8, -12.9, -7.3], "rev-vdW-DF2": [-16.1, -8.5, -3.7], "optB88-vdW": [-16.9, -9.1, -4.2], "spread": [5.7, 4.4, 3.6]}}}, "fastest_reaction_by_r²SCAN+rVV10_at_400_C": {"equation": "MoO₂Cl₂ → its products* (Mo–Cl parted)", "doubts": ["Some of these results are doubtful; see the notes after them."], "sort": "the reaction of a pose as DFT relaxed it", "reaction_energy_eV": {"r²SCAN+rVV10": -4.63, "rev-vdW-DF2": -3.98, "optB88-vdW": -3.96, "spread": "0.67 eV (14%)"}, "vibrations": "estimated", "notes_on_the_results": {"doubts": ["No barrier was found on the path to its product, so its rate is an upper limit.", "That nothing hinders its way from the gas is the learned potential's finding alone."]}}, "log10_rate_of_the_fastest_reaction_per_site_per_second": {"r²SCAN+rVV10": [4.2, 4.2, 4.1], "rev-vdW-DF2": [4.2, 4.2, 4.1], "optB88-vdW": [4.2, 4.2, 4.1], "spread": [0.0, 0.0, 0.0]}, "other_reactions": [{"equation": "MoO₂Cl₂ → MoO₂Cl* + Cl*", "doubts": ["Some of these results are doubtful; see the notes after them."], "r²SCAN+rVV10": {"top_eV": -4.22, "reaction_energy_eV": -4.23}, "notes_on_the_results": {"doubts": ["At 400 °C its product mostly falls back.", "Its saddle wasn't followed down to the reactants and the products."]}}]}}, "comparison": {"about": "These are calculated steps on ideal slabs, and no forecast of whether or where a film grows, even where the methods agree. A rule that we built on such steps called 22 of 50 published cases of selective deposition rightly (44%), where always saying “no selectivity” gets 25. What follows comes from the same states as the rates above. The precursor's uptake is how often an empty site gains it for at least a second. Where the bound molecule stays that long, every collision is assumed to count, less any that a calculated saddle before that state turns back. Otherwise it's the collisions times the chance of its likeliest reaction that leaves its central atom there. It has a range where a product can fall back or carry that atom off, or where the whole molecule, if it ignored its neighbours, would fill most sites but leaves within a second, as the further step that uses that state up takes a second or no time. Where r²SCAN+rVV10 has a by-product leave within that second, its calculated exit is the further step, and gives no range. By our own criterion the inhibitor stays where a lone molecule takes the layer's form within 100 s at 100 Pa, and then can't return to the gas within a second. A form that loses an H to a metal, or an acidic one to a bare metallic nitride's N or a metal's adsorbed O (whose hop to the metal is assumed), stays instead unless it's over 0.2 eV uphill in free energy, with that H adsorbed or gone as H₂ at 0.1 Pa, and always where we lack the H's energy. The layer is then taken to be complete, unless heat removes one of its molecules, or takes one over the top of a scission on a metal (other than a β hydrogen's), within a second, which may only thin it, and the precursor then has no rate. Nor has it where a form that wouldn't last crosses such a top, or loses one of two fragments other than H, sooner than it returns to the gas. Otherwise, where no form stays the surface is taken to be clean, though a few molecules may still break there, and where only another form does, whose layer wasn't calculated, the precursor has no rate. A layer is full by our own cut-off on what a further molecule gains, and a missing molecule's site is as it was before the inhibitor came. Further bonds, cross-links and reactions of a molecule's leftover ligands are left out, and only a few sorts of loss were searched. A form that has given off a by-product is assumed not to return, though on a hydroxylated oxide it might, by taking a neighbouring OH's proton.", "the_inhibitor's_fate": {"W(110)": {"note": "These leave out its decomposition, which has no calculated rate.", "r²SCAN+rVV10": ["stays unless it decomposes", "stays unless it decomposes", "stays unless it decomposes"], "rev-vdW-DF2": ["stays unless it decomposes", "stays unless it decomposes", "stays unless it decomposes"], "optB88-vdW": ["stays unless it decomposes", "stays unless it decomposes", "stays unless it decomposes"]}, "HfO₂": {"r²SCAN+rVV10": ["doesn't stay", "doesn't stay", "doesn't stay"], "rev-vdW-DF2": ["doesn't stay", "doesn't stay", "doesn't stay"], "optB88-vdW": ["doesn't stay", "doesn't stay", "doesn't stay"], "HSE06-D3(BJ)": ["doesn't stay", "doesn't stay", "doesn't stay"], "ωB97M-V": ["doesn't stay", "doesn't stay", "doesn't stay"]}}, "log10_of_the_precursor's_uptake_on_W(110)_over_that_on_HfO₂": {"without the inhibitor": {"r²SCAN+rVV10": [0.0, 0.0, 0.0], "rev-vdW-DF2": [0.0, 0.0, 0.1], "optB88-vdW": [0.0, 0.0, 0.0], "spread": [0.0, 0.0, 0.1]}}, "at_400_C": {"the inhibitor": "By r²SCAN+rVV10, on W(110) the inhibitor stays unless it decomposes, and on HfO₂ it doesn't stay. On W(110) no rate is given for the layer's loss by heat. On HfO₂ the inhibitor might stay by a reaction that was only partly calculated.", "without the inhibitor": "By r²SCAN+rVV10, on W(110) the precursor binds by 5.2 eV and stays, and is assumed to be taken up at every collision, which is an upper limit, as any barrier on its way in is left out. On W(110) its bound state already has a bond far longer than in the gas, and so is partly reacted. On HfO₂ the precursor is taken up by reacting (O–H* + MoO₂Cl₂ → O–MoO₂Cl* + HCl), at very roughly 10^4 s⁻¹. On HfO₂ the top is approximate, so the rate is rough. Its calculated uptake is within tenfold on the two by all 3 methods. It's over 1 s⁻¹ on both by all 3 methods."}}}